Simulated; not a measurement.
{"material": "amorphous Ga₃₈In₃₇Sn₂₅ oxide", "family": "amorphous oxide semiconductors", "design": {"base": "Sn", "second": "Ga", "second_percent": 38, "third": "In", "third_percent": 37, "fourth": null, "fourth_percent": 0}, "nominal_atomic_percent": {"Ga": 14.48, "In": 14.1, "O": 61.9, "Sn": 9.52}, "method": "One cell of this glass, which learned potentials quenched from the melt and DFT then relaxed. One cell's values scatter about the glass's. Springs kept the hot anions from pairing. So fast a quench leaves more disorder than a real glass has, and the composition may really crystallise or unmix. VASP then calculated the cells in r²SCAN+rVV10 at one k-point, without spin. A cell counts as relaxed if no force is over 0.15 eV/Å. A learned potential proposes how the ions follow a strain or a field, and directions in which it slides are pinned. That can leave one cell's modulus a fifth too high. The moduli are Voigt's averages, an upper bound. Neighbours are counted within 1.32 times the cation's usual distance to its three nearest anions, and their means are over the cations. The mean bond length averages each kind of bond's median. The formation energy is from the elements' crystals and molecules, whose runs had their own cutoff and k-meshes, with no correction. The electrons' responses are plain r²SCAN's. The spectrum is of independent electrons on a finer mesh, with the empty bands raised by HSE06's shift. Tauc's line is fitted where α is 30,000 to 200,000 per cm, and no gap is given where it ends well below the cells' lowest transitions. The index is at 633 nm, from ε∞ in a finite field, with that spectrum's dispersion.", "check_against_measurements": {"summary": "Against measurements on dense films and bulk glasses of oxides and oxynitrides, this method's mean error, and its root-mean-square error in a change, were: density 1% low and 5% (45 cases); Young's modulus 18% low and 21% (29 cases); index 1% high and 3% (34 cases); dielectric constant κ 3% low and 37% (76 cases); Tauc gap 13% low and 23% (31 cases, and 1 with no value). Over amorphous materials of all sorts, they were 1% high and 2% for 50 bond lengths, and 1% high and 13% for 53 coordination numbers. No formation energy or thermal conductivity was compared.", "properties": {"density": {"bar": "met", "least_change_taken_as_resolved": "12%"}, "Young's modulus": {"bar": "missed, with an error in a change of 21% (23% among films), against a bar of 11% and 64% for predicting no change", "least_change_taken_as_resolved": "26%"}, "refractive index": {"bar": "missed, with an error in a change of 4.1% among films, against a bar of 3.5% and 19% for predicting no change", "least_change_taken_as_resolved": "7%"}, "dielectric constant κ": {"bar": "missed, with an error in a change of 37% (45% among films), against a bar of 15% and 90% for predicting no change", "least_change_taken_as_resolved": "57%"}, "mean bond length": {"bar": "missed, with an error in a change of 2.7% among films, against a bar of 2% and 22% for predicting no change", "least_change_taken_as_resolved": "4%"}, "mean coordination number": {"bar": "missed, with an error in a change of 13% (15% among films), against a bar of 10% and 69% for predicting no change", "least_change_taken_as_resolved": "17%"}}}, "atoms_in_the_cell": {"Ga": 14, "In": 14, "O": 60, "Sn": 9}, "density_g_per_cm3": 6.101, "youngs_modulus_gpa": 117.503, "mean_coordination": 5.27, "mean_bond_length_angstrom": 2.039, "formation_energy_ev_per_atom": -1.829, "bulk_modulus_gpa": 97.272, "shear_modulus_gpa": 45.24, "failures": [], "structure_from_the_learned_potential": {"cubic_cell_side_angstrom": 10.804, "positions_angstrom": {"Ga": [[7.048, 3.594, 2.923], [0.703, 3.238, 2.285], [3.856, 9.978, 7.028], [1.659, 8.339, 3.247], [3.782, 1.017, 9.976], [9.483, 5.126, 7.223], [9.419, 4.096, 4.586], [7.204, 9.449, 2.951], [7.271, 6.096, 4.447], [1.703, 5.497, 3.686], [9.912, 9.183, 5.209], [1.341, 5.227, 8.509], [6.63, 9.287, 10.376], [1.351, 10.06, 8.674]], "In": [[3.321, 4.042, 0.664], [2.715, 2.146, 6.976], [5.866, 4.872, 9.362], [3.664, 9.139, 1.155], [0.586, 3.025, 9.98], [9.729, 7.949, 8.377], [7.852, 6.838, 1.557], [1.422, 0.548, 4.824], [10.256, 1.572, 6.939], [7.333, 10.559, 6.117], [4.888, 8.238, 4.615], [9.18, 0.796, 3.15], [7.224, 2.721, 7.368], [4.995, 1.413, 4.477]], "O": [[7.026, 0.351, 10.311], [4.241, 5.561, 10.414], [7.785, 8.881, 8.994], [10.031, 4.48, 9.039], [8.274, 8.691, 6.234], [7.277, 0.458, 2.336], [7.355, 8.782, 1.167], [0.556, 6.953, 9.164], [5.504, 6.823, 8.495], [5.953, 10.06, 4.285], [3.453, 0.366, 5.469], [6.702, 7.569, 3.389], [3.565, 8.295, 3.037], [8.516, 2.729, 3.752], [1.773, 9.735, 1.87], [4.643, 2.617, 10.57], [10.337, 1.571, 9.063], [5.634, 4.162, 7.375], [7.453, 3.471, 9.27], [3.893, 2.996, 5.468], [4.95, 8.627, 10.399], [0.197, 4.32, 3.719], [0.483, 5.541, 6.866], [1.768, 2.305, 0.826], [1.587, 4.925, 10.497], [0.145, 8.442, 6.708], [9.762, 0.39, 0.789], [0.732, 9.563, 4.283], [4.01, 0.832, 8.151], [8.811, 5.65, 5.396], [5.677, 9.411, 6.994], [2.476, 7.793, 0.007], [9.639, 6.304, 0.553], [10.186, 3.436, 0.901], [3.26, 8.509, 5.897], [6.146, 4.552, 4.352], [6.546, 1.606, 5.8], [4.537, 0.234, 0.735], [3.12, 5.788, 5.062], [2.884, 9.027, 8.382], [9.137, 3.387, 6.5], [8.059, 5.244, 2.874], [1.022, 7.037, 4.525], [5.93, 6.715, 5.782], [2.381, 4.192, 2.499], [10.452, 9.657, 9.34], [2.049, 0.228, 10.14], [8.343, 6.423, 7.96], [8.974, 9.419, 3.522], [0.458, 1.389, 2.903], [1.295, 0.328, 7.202], [2.831, 6.237, 7.86], [1.281, 6.797, 2.209], [8.26, 0.795, 7.799], [9.516, 0.296, 5.381], [1.998, 3.41, 8.459], [5.434, 2.449, 2.728], [7.368, 3.138, 1.104], [0.986, 2.351, 5.678], [7.178, 5.676, 10.797]], "Sn": [[8.704, 4.386, 10.677], [6.84, 7.735, 7.392], [1.778, 7.176, 6.338], [3.746, 7.329, 9.335], [0.79, 6.67, 0.325], [8.971, 0.25, 9.666], [0.919, 0.455, 1.043], [4.712, 4.789, 5.72], [6.144, 1.528, 1.017]]}}, "structure_relaxed_by_dft": {"cubic_cell_side_angstrom": 10.787, "positions_angstrom": {"Ga": [[7.037, 3.588, 2.921], [0.714, 3.235, 2.284], [3.848, 9.964, 7.013], [1.655, 8.329, 3.248], [3.781, 1.012, 9.963], [9.467, 5.115, 7.214], [9.391, 4.103, 4.566], [7.181, 9.433, 2.938], [7.258, 6.097, 4.449], [1.695, 5.5, 3.685], [9.897, 9.152, 5.195], [1.346, 5.215, 8.497], [6.611, 9.283, 10.346], [1.343, 10.028, 8.652]], "In": [[3.329, 4.039, 0.677], [2.716, 2.149, 6.964], [5.858, 4.858, 9.363], [3.666, 9.123, 1.155], [0.593, 3.019, 9.961], [9.712, 7.926, 8.369], [7.859, 6.829, 1.564], [1.419, 0.558, 4.818], [10.236, 1.577, 6.924], [7.325, 10.539, 6.104], [4.87, 8.215, 4.604], [9.17, 0.785, 3.143], [7.208, 2.718, 7.352], [4.991, 1.412, 4.456]], "O": [[7.017, 0.363, 10.3], [4.234, 5.562, 10.416], [7.784, 8.88, 8.972], [10.021, 4.468, 9.023], [8.25, 8.652, 6.199], [7.255, 0.466, 2.34], [7.33, 8.761, 1.154], [0.57, 6.947, 9.141], [5.513, 6.814, 8.51], [5.932, 10.041, 4.278], [3.453, 0.369, 5.447], [6.675, 7.55, 3.376], [3.564, 8.244, 3.016], [8.499, 2.706, 3.753], [1.78, 9.729, 1.869], [4.65, 2.622, 10.542], [10.325, 1.562, 9.054], [5.62, 4.161, 7.373], [7.451, 3.454, 9.256], [3.894, 2.995, 5.46], [4.915, 8.666, 10.34], [0.194, 4.323, 3.711], [0.487, 5.534, 6.85], [1.794, 2.304, 0.818], [1.591, 4.92, 10.49], [0.144, 8.441, 6.716], [9.749, 0.37, 0.795], [0.729, 9.562, 4.275], [4.002, 0.823, 8.137], [8.797, 5.663, 5.403], [5.672, 9.396, 6.992], [2.474, 7.784, 0.012], [9.626, 6.299, 0.538], [10.179, 3.426, 0.899], [3.236, 8.511, 5.861], [6.128, 4.553, 4.344], [6.525, 1.6, 5.794], [4.529, 0.245, 0.759], [3.12, 5.798, 5.037], [2.86, 8.98, 8.343], [9.111, 3.378, 6.484], [8.079, 5.232, 2.888], [0.988, 7.036, 4.532], [5.91, 6.704, 5.787], [2.397, 4.19, 2.507], [10.433, 9.628, 9.347], [2.05, 0.212, 10.123], [8.317, 6.404, 7.972], [8.961, 9.384, 3.497], [0.467, 1.389, 2.895], [1.287, 0.326, 7.182], [2.851, 6.214, 7.835], [1.263, 6.785, 2.209], [8.243, 0.789, 7.788], [9.49, 0.289, 5.367], [2.012, 3.4, 8.453], [5.408, 2.466, 2.71], [7.385, 3.122, 1.105], [0.984, 2.369, 5.672], [7.156, 5.656, 0.022]], "Sn": [[8.691, 4.371, 10.661], [6.828, 7.72, 7.384], [1.775, 7.176, 6.336], [3.74, 7.312, 9.321], [0.792, 6.664, 0.321], [8.956, 0.241, 9.651], [0.925, 0.461, 1.039], [4.695, 4.792, 5.721], [6.134, 1.538, 1.012]]}}, "run_times": ["melt and quench on the learned potential PET-MAD-S 1.6 (with VASP's single points, to correct its pressure), 6 runs (97 to 100 atoms): 2,136 to 9,131 s each on 16 vCPUs (AMD EPYC, Intel Xeon).", "r²SCAN+rVV10 relaxation in VASP, 6 runs (97 to 100 atoms): 1,879 to 22,189 s each on 16 vCPUs (AMD EPYC, Intel Xeon).", "r²SCAN response to a field in VASP, 4 runs (97 to 100 atoms): 1,495 to 3,895 s each on 16 vCPUs (AMD EPYC, Intel Xeon).", "r²SCAN+rVV10 force constants in VASP, 4 runs (97 to 100 atoms): 1,447 to 2,651 s each on 16 vCPUs (AMD EPYC, Intel Xeon).", "r²SCAN+rVV10 elastic constants in VASP, 6 runs (97 to 100 atoms): 2,144 to 8,624 s each on 16 vCPUs (AMD EPYC, Intel Xeon).", "HSE06 levels in VASP, 4 runs (97 to 100 atoms): 268 to 376 s each on 16 vCPUs (AMD EPYC, Intel Xeon).", "r²SCAN optical spectrum in VASP, 4 runs (97 to 100 atoms): 1,716 to 2,203 s each on 16 vCPUs (AMD EPYC)."]}